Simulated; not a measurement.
{"formula": "C13H12ClCuN9S", "space_group": "Cmc2_1", "property": "electric field gradients and quadrupole couplings", "method": {"name": "r²SCAN+rVV10", "program": "dft", "known_error": "In our tests on 74 crystals, none a known magnet or with a U, 83 quadrupole couplings lay typically 10% from the measured ones, but small ones can be far off, and in four salts with nearly degenerate d orbitals Fe's Mössbauer splittings were mostly 1.6 to 3 times too large."}, "notes": ["The gradients are for atoms at rest. Vzz is the tensor's principal value of largest size. A coupling is the size of eQVzz/h, for the isotope's tabulated quadrupole moment Q (Stone, IAEA, INDC(NDS)-0833, 2021). A site's number counts its element's sites in the structure's order.", "The gradients are those of the magnetic state, whose order, uneven filling of the orbitals or slight distortion can give a site a gradient or an asymmetry that the structure's symmetry forbids. Where it makes a site's atoms differ, the largest is given. An NQR line leaves out the hyperfine field of that order, which would split it.", "Our tests had no ²H, and no ¹⁴N in a molecule. Where water or a CH₃, NH₃ or NH₄ group turns, a measured coupling is an average, and can be far smaller.", "The remaining notes are on the crystal's structure and ground state.", "Without a U, the gap in r²SCAN+rVV10 of a compound with moments on an open d shell can be several times too narrow.", "r²SCAN+rVV10 can choose the wrong magnetic order, or give one to a crystal that really has none."], "caution": "The crystal's structure or ground state is in some doubt; see the notes after the results.", "values": {"sites": {"Cu": {"Vzz_1e21_V_per_m2": -16.2, "asymmetry": 0.04, "Vzz_axis": "towards a neighbouring N", "isotope": "63Cu", "quadrupole_coupling_size_MHz": 86.4, "highest_NQR_line_MHz": 43.2}, "C1": {"Vzz_1e21_V_per_m2": -3.24, "asymmetry": 0.04}, "C2": {"Vzz_1e21_V_per_m2": -2.21, "asymmetry": 0.06}, "C3": {"Vzz_1e21_V_per_m2": -2.12, "asymmetry": 0.01}, "C4": {"Vzz_1e21_V_per_m2": -1.07, "asymmetry": 0.51}, "C5": {"Vzz_1e21_V_per_m2": -0.97, "asymmetry": 0.63}, "C6": {"Vzz_1e21_V_per_m2": -2.6, "asymmetry": 0.38}, "C7": {"Vzz_1e21_V_per_m2": -2.57, "asymmetry": 0.42}, "N1": {"Vzz_1e21_V_per_m2": -3.53, "asymmetry": 0.04, "isotope": "14N", "quadrupole_coupling_size_MHz": 1.75, "highest_NQR_line_MHz": 1.33}, "N2": {"Vzz_1e21_V_per_m2": -4.23, "asymmetry": 0.74, "isotope": "14N", "quadrupole_coupling_size_MHz": 2.09, "highest_NQR_line_MHz": 1.95}, "N3": {"Vzz_1e21_V_per_m2": -4.29, "asymmetry": 0.74, "isotope": "14N", "quadrupole_coupling_size_MHz": 2.12, "highest_NQR_line_MHz": 1.98}, "N4": {"Vzz_1e21_V_per_m2": -4.36, "asymmetry": 0.47, "isotope": "14N", "quadrupole_coupling_size_MHz": 2.15, "highest_NQR_line_MHz": 1.87}, "N5": {"Vzz_1e21_V_per_m2": -3.92, "asymmetry": 0.68, "isotope": "14N", "quadrupole_coupling_size_MHz": 1.94, "highest_NQR_line_MHz": 1.78}, "H1": {"Vzz_1e21_V_per_m2": 3.08, "asymmetry": 0.1, "isotope": "2H", "quadrupole_coupling_size_MHz": 0.213, "highest_NQR_line_MHz": 0.165}, "H2": {"Vzz_1e21_V_per_m2": 2.95, "asymmetry": 0.1, "isotope": "2H", "quadrupole_coupling_size_MHz": 0.204, "highest_NQR_line_MHz": 0.158}, "H3": {"Vzz_1e21_V_per_m2": 3.04, "asymmetry": 0.14, "isotope": "2H", "quadrupole_coupling_size_MHz": 0.21, "highest_NQR_line_MHz": 0.165}, "H4": {"Vzz_1e21_V_per_m2": 2.75, "asymmetry": 0.16, "isotope": "2H", "quadrupole_coupling_size_MHz": 0.19, "highest_NQR_line_MHz": 0.15}, "H5": {"Vzz_1e21_V_per_m2": 2.89, "asymmetry": 0.08, "isotope": "2H", "quadrupole_coupling_size_MHz": 0.2, "highest_NQR_line_MHz": 0.154}, "H6": {"Vzz_1e21_V_per_m2": 2.92, "asymmetry": 0.08, "isotope": "2H", "quadrupole_coupling_size_MHz": 0.202, "highest_NQR_line_MHz": 0.155}, "S": {"Vzz_1e21_V_per_m2": 21.5, "asymmetry": 0.03, "isotope": "33S", "quadrupole_coupling_size_MHz": 36.1, "highest_NQR_line_MHz": 18.0}, "Cl": {"Vzz_1e21_V_per_m2": -4.03, "asymmetry": 0.34, "isotope": "35Cl", "quadrupole_coupling_size_MHz": 7.96, "highest_NQR_line_MHz": 4.06}}}, "structure": {"cell": {"a": 12.88, "b": 9.09, "c": 12.76}, "sites": [["Cu", "4a", 0, 0.1036, -0.0027], ["C", "4a", 0, 0.1588, 0.3088], ["C", "8b", 0.1359, 0.0947, 0.6541], ["C", "8b", 0.1414, 0.3374, 0.8699], ["C", "8b", 0.2096, 0.1792, 0.9759], ["C", "8b", 0.2083, 0.0652, 0.0525], ["C", "8b", 0.2411, 0.1045, 0.6691], ["C", "8b", 0.2471, 0.3541, 0.8645], ["N", "4a", 0, 0.0581, 0.367], ["N", "8b", 0.1161, 0.0116, 0.0809], ["N", "8b", 0.1186, 0.2275, 0.9397], ["N", "8b", 0.2111, 0.2473, 0.4319], ["N", "8b", 0.2145, 0.5023, 0.6044], ["H", "8b", 0.0759, 0.1585, 0.6906], ["H", "8b", 0.0827, 0.4008, 0.8301], ["H", "8b", 0.1341, 0.2642, 0.4482], ["H", "8b", 0.1365, 0.481, 0.5934], ["H", "8b", 0.2043, 0.0718, 0.3205], ["H", "8b", 0.2118, 0.3266, 0.2185], ["S", "4a", 0, 0.2989, 0.2291], ["Cl", "4a", 0, 0.3841, 0.5353]], "relaxed_in": "r²SCAN+rVV10", "starting_structure": "a measured one from the Crystallography Open Database"}, "ground_state": {"method": "r²SCAN+rVV10", "program": "dft", "energy_above_hull_meV_per_atom": 192, "magnetic_order": "ferromagnetic", "kind_of_order_is_decided_in_this_method": false}, "notes_on_the_results": {"notes": ["Among the atoms of Cu, Vzz lies along 2 different directions.", "By Löwdin's projections, Cu's d orbitals hold 9.29 electrons, and dxy + dx²−y² − (dxz + dyz)/2 − dz² is −0.59, with z along the axis of Vzz. These counts move charge from anions to cations, so they compare only between sites with like neighbours, and to about 0.03 electron. A positive imbalance makes Vzz more positive, but uneven p orbitals, which aren't counted, often outweigh it.", "The remaining notes are on the crystal's structure and ground state.", "The magnetic order is undecided, since the lowest states are too close to rank with confidence."]}, "run_times": {"this_property": ["r²SCAN+rVV10 single point with electric field gradients (74 atoms, 48 k-points, spin-polarised): 2.2 min on 16 vCPUs (Intel Xeon).", "r²SCAN+rVV10 single point (74 atoms, 48 k-points, spin-polarised): 3.0 min on 16 vCPUs (Intel Xeon).", "Together these used 83 vCPU-minutes."]}}